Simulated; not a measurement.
{"formula": "Y4Ni2InSn4", "space_group": "C2/m", "property": "Mössbauer parameters", "of": {"nucleus": "119Sn"}, "method": {"name": "r²SCAN", "program": "dft", "known_error": "In our tests its isomer shifts missed 27 measured ones by 0.12 mm/s on average, and its splittings were typically a quarter off, and too large for tin(II)."}, "notes": ["The parameters are for atoms at rest. Velocities are for the γ ray of 23.87 keV. The splitting has the sign of eQVzz, for the excited level's tabulated quadrupole moment Q of −132 mb (Stone, IAEA, INDC(NDS)-0833, 2021). A site's number counts its element's sites in the structure's order.", "The isomer shift is against CaSnO₃ or SnO₂, from the density at the nucleus by a straight line that is fitted to the measured shifts of 27 sites. How well it ranks similar crystals hasn't been tested.", "Spin–orbit coupling is left out, which can move the gradients at and beside In and Sn. In our tests it moved some heavy elements' by next to nothing, and Bi's in Bi₂Se₃ by over half."], "values": {"sites": {"Sn1": {"isomer_shift_mm_per_s": 1.82, "quadrupole_splitting_mm_per_s": 1.1, "Vzz_1e21_V_per_m2": -12.2, "asymmetry": 0.72, "Vzz_axis": "along b"}, "Sn2": {"isomer_shift_mm_per_s": 1.68, "quadrupole_splitting_mm_per_s": -1.22, "Vzz_1e21_V_per_m2": 14.2, "asymmetry": 0.47, "Vzz_axis": "at 63° to its shortest bond (to Ni)"}}, "mean_isomer_shift_mm_per_s": 1.75}, "structure": {"cell": {"a": 16.011, "b": 4.538, "c": 7.427, "beta": 109.4}, "sites": [["Y", "4i", 0.3451, 0, 0.0458], ["Y", "4i", 0.4082, 0, 0.6062], ["Ni", "4i", 0.2218, 0, 0.643], ["In", "2a", 0, 0, 0], ["Sn", "4i", 0.0709, 0, 0.675], ["Sn", "4i", 0.2031, 0, 0.2736]], "relaxed_in": "r²SCAN", "starting_structure": "a calculated one from the Open Quantum Materials Database"}, "ground_state": {"method": "r²SCAN", "program": "dft", "energy_above_hull_meV_per_atom": 13, "magnetic_order": "none"}, "notes_on_the_results": {"notes": ["By Löwdin's projections, Sn1's valence shell holds 1.32 s and 3.08 p electrons, of which the p orbital along the axis of Vzz holds 1.16 electrons, and the two across it 0.96 each on average; Sn2's valence shell holds 1.35 s and 3.20 p electrons, of which the p orbital along the axis of Vzz holds 0.95 electrons, and the two across it 1.12 each on average. These counts move charge from anions to cations, so they compare only between sites with like neighbours, and to about 0.03 electron. In our tests an imbalance of under 0.2 electron followed the gradient poorly. In a few test crystals an s electron was worth about +3.6 mm/s of shift, and a p electron −0.4."]}, "run_times": {"this_property": ["r²SCAN single point with electric field gradients, 2 runs (11 atoms): 16 s (432 k-points) and 36 s (864 k-points) on 16 vCPUs (AMD EPYC).", "r²SCAN single point (11 atoms, 432 k-points): 24 s on 16 vCPUs (AMD EPYC).", "Together these used 20 vCPU-minutes."]}}